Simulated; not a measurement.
{"formula": "Cs2NaBi", "space_group": "Cmcm", "property": "electric field gradients and quadrupole couplings", "method": {"name": "r²SCAN+rVV10", "program": "dft", "known_error": "In our tests on 74 crystals, 83 quadrupole couplings of various elements lay typically 10% from the measured ones, and within 25% four times in five, though small ones can be far off."}, "notes": ["The gradients are for atoms at rest. Vzz is the tensor's principal value of largest size. A coupling is the size of eQVzz/h, for the isotope's tabulated quadrupole moment Q (Stone, IAEA, INDC(NDS)-0833, 2021, and for Bi arXiv:2503.19488). The gradients are calculated with harder PAW data than usual, which can change the gradients at elements other than Bi by about a tenth.", "Spin–orbit coupling is left out, which can move the gradients at and beside Bi. In our tests it moved some heavy elements' by next to nothing, and Bi's in Bi₂Se₃ by over half.", "The remaining notes are on the crystal's structure and ground state.", "The ground state's two gaps alone don't show whether spin–orbit coupling has inverted the bands.", "Without spin–orbit coupling, the gap in r²SCAN+rVV10 of a compound of Pb, Bi or Po can be far wider than the real one, as it is in PbTe and Bi₂Te₃.", "With spin–orbit coupling a gap in r²SCAN+rVV10 is usually too narrow, unless the bands are inverted, so it needn't be nearer the real one than the gap without."], "caution": "Some of these results are doubtful; see the notes after them.", "structure": {"cell": {"a": 11.753, "b": 9.691, "c": 6.888}, "sites": [["Cs", "8g", 0.1682, 0.3694, 0.25], ["Na", "4a", 0, 0, 0], ["Bi", "4c", 0, 0.7377, 0.25]], "relaxed_in": "r²SCAN+rVV10", "starting_structure": "a calculated one from the Alexandria database"}, "values": {"sites": {"Cs": {"Vzz_1e21_V_per_m2": -5.23, "asymmetry": 0.86, "isotope": "133Cs", "quadrupole_coupling_size_MHz": 0.434, "highest_NQR_line_MHz": 0.086}, "Na": {"Vzz_1e21_V_per_m2": -3.01, "asymmetry": 0.03, "isotope": "23Na", "quadrupole_coupling_size_MHz": 7.56, "highest_NQR_line_MHz": 3.78}, "Bi": {"Vzz_1e21_V_per_m2": 10.6, "asymmetry": 0.63, "Vzz_axis": "along b", "isotope": "209Bi", "quadrupole_coupling_size_MHz": 108, "highest_NQR_line_MHz": 17.4}}}, "ground_state": {"method": "r²SCAN+rVV10", "program": "dft", "energy_above_hull_meV_per_atom": 14, "magnetic_order": "none"}, "notes_on_the_results": {"notes": ["By Löwdin's projections, Bi's p orbital along the axis of Vzz holds 1.35 electrons, and the two across it 1.38 each on average. These counts move charge from anions to cations, so they compare only between sites with like neighbours, and to about 0.03 electron. In our tests an imbalance of under 0.2 electron followed the gradient poorly.", "Where the asymmetry is near 1, Vzz's sign and axis say little.", "The remaining notes are on the crystal's structure and ground state.", "The crystal lies 14 meV per atom above another structure of this formula, one from OQMD in space group P6_3/mmc."]}, "run_times": {"this_property": ["r²SCAN+rVV10 single point with electric field gradients (8 atoms, 96 k-points, 800 eV cutoff): 70 s on 4 vCPUs (Intel Xeon).", "r²SCAN+rVV10 single point (8 atoms, 96 k-points): 34 s on 4 vCPUs (Intel Xeon).", "Together these used 6.9 vCPU-minutes."]}}